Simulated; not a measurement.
{"formula": "Ba3MnSn2O9", "space_group": "P-3m1", "property": "magnetocrystalline anisotropy and orbital moments", "method": {"name": "r²SCAN with spin–orbit coupling, in the projected form, by second variation", "program": "dft", "known_error": "On insulators with first-row d³ or high-spin d⁵ ions in our tests, it missed the measured anisotropy by up to 0.35 meV per magnetic atom. On eight of those in the DFT code, second variation missed by up to 0.13 meV, which was half of that crystal's measured value, and gave the wrong sign for one with a tiny anisotropy. r²SCAN has no unique form for spins that can tilt. On 60 random magnets with small cells, in the DFT code but with older PAW data and coarser k-meshes, the spin–orbit part in its multicollinear form, which we trust less, differed from the projected form's by a median of 21%, and had the other sign for 6. In the projected form, second variation came within 10% of self-consistent runs for 56 of the 58 of those that had both."}, "notes": ["These values belong to the calculated collinear order, which may well not be the real one, and another order would have others.", "Spin–orbit coupling is added to the collinear state by second variation. In r²SCAN the spin moments within atomic spheres are Mn ±2.55 μB. This calculation leaves out the U, so its moments and gap differ from the ground state's. Without spin–orbit coupling, and on a rough k-mesh, the gap is about 1.4 eV.", "The anisotropy is for 0 K, and includes the dipolar energy. We haven't tested the orbital moments against measurements.", "The remaining notes are on the crystal's structure and ground state.", "In our tests on oxides, the gap in r²SCAN with a U missed measured ones by 0.5 eV on average, and was about as often too wide as too narrow.", "r²SCAN+U can choose the wrong magnetic order, or give one to a crystal that really has none."], "values": {"anisotropy_constant_MJ_per_m3": 0.0094, "anisotropy_energy_meV_per_magnetic_atom": 0.012, "easy_axis": "[0.13 0.26 1]", "hard_axis": "[0.50 1 −0.13]", "direction_is_clear_of_the_known_error": false, "orbital_moments_μB": {"spins along [0.13 0.26 1]": {"Mn": -0.018}, "spins along a": {"Mn": -0.018}}}, "structure": {"cell": {"a": 5.736, "c": 7.024}, "sites": [["Ba", "1a", 0, 0, 0], ["Ba", "2d", "1/3", "2/3", 0.337], ["Mn", "1b", 0, 0, 0.5], ["Sn", "2d", "1/3", "2/3", 0.8272], ["O", "3e", 0.5, 0, 0], ["O", "6i", 0.1606, 0.8394, 0.6597]], "relaxed_in": "r²SCAN+U (U = 1.7 eV on Mn)", "starting_structure": "a calculated one from the Alexandria database"}, "ground_state": {"method": "r²SCAN+U", "program": "dft", "energy_above_hull_meV_per_atom": 49, "magnetic_order": "antiferromagnetic"}, "notes_on_the_results": {"notes": ["In the calculated order, spins are opposed in 2/3 of the Mn–Mn pairs at 5.74 Å and in none at 7.02 Å. The real crystal's pattern can be another.", "The easiest direction comes out as [0.13 0.26 1]. Spins along a cost 0.0117 meV per magnetic atom more, and along [0.50 1 −0.13], the hardest, 0.0305. The barrier between the first two is K = 0.0094 MJ/m³, to within about 0.0001 from the k-points and their smearing. K is less than semilocal functionals usually miss by in an insulator, so which direction is easier isn't settled. The order has less symmetry than the crystal, and this is for the domain whose spins are reversed by the shortest step along [110] and kept by that along a.", "In meV per magnetic atom, the energy along a less that along [0.13 0.26 1] is made of +0.0129 from spin–orbit coupling in second variation and −0.0011 from the dipolar fields between the atoms (without a sample's shape). Half the change in each element's spin–orbit energy is Ba −0.0004, Mn +0.0125, Sn +0.0009, O +0.0002. That splits what two elements cause together equally between them, and would add up to the first part if second order were exact.", "Orbital moments are means over a site's atoms, projected on orthogonalised (Löwdin) atomic orbitals, in second variation, and positive where parallel to the atom's spin.", "The dipolar part is summed over the spin density of the run without spin–orbit coupling. It leaves out each atom's field on itself, taking an atom to be all the points that lie nearest to it. With touching spheres as the atoms, it would be −0.0009 meV per magnetic atom, in place of −0.0011.", "In its projected form, r²SCAN sees the spin density only along the direction that is being tested, so a tilt of the spins away from that direction has no exchange field.", "The finest k-mesh has 192 points, with a smearing of 0.05 eV. The directions are compared by their free energies at that smearing. The PAW data and the cutoff, of 594 eV, are the defaults of the DFT code."]}, "run_times": {"this_property": ["r²SCAN single point (30 atoms, 24 k-points, spin-polarised): 25 s on 8 vCPUs (Intel Xeon).", "NumPy and SciPy, dipolar sum over the spin density: 21 s on 8 vCPUs (Intel Xeon).", "r²SCAN single point with force-theorem magnetic anisotropy, continued from the converged state, 2 runs (30 atoms, 24 k-points, spin-polarised): 2.3 min and 7.6 min (192-point k-mesh for the non-self-consistent bands) on 8 vCPUs (Intel Xeon).", "Together these used 86 vCPU-minutes."]}}